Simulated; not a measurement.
{"subject": "A step of wet etching: the Ge–O bond of Ge(OH)₃–OSi(OH)₃, attacked in water by HCl, with 3 further water molecules", "context": "The cluster is a free molecule that stands for one site of SiGe's oxide, with no lattice to hold it. The etchant is met in hydrochloric acid and the SC-2 clean. Clusters and etchants are crossed systematically, so this needn't be a workable etch, and one step's rate isn't a film's etch rate.", "cluster_smiles": "O[Si](O)(O)[O:2][Ge:1]([OH])([OH])[OH]", "etchant_smiles": "[ClH:3]", "numbered_atoms": "1 is the centre, 2 leaves it, and 3 or an atom like it attacks. Protons on N, O, S and halogens are free to move, so the names are of the starting forms.", "total_charge": 0, "method": {"search": "A learned potential (OrbMol-v2), with a correction for the solvent that we fitted to DFT, searched at random for the complexes, intermediates and saddles, with protons passing directly or by way of the other molecules. It kept only paths on which the named etchant breaks the named bond, though a water may bind the centre too, and which leave the cluster's other bonds whole. So an attack by another of the molecules, on another bond or on a capping group may be faster. Most of that search ran on a quicker network that we taught to copy the potential, which then refined the lowest. All structures are closed shells, so no path by way of radicals, or of the solid's own electrons and holes, was searched.", "structures_and_vibrations": "B3LYP-D4 in PySCF, in a C-PCM continuum of water with SMD's radii (but at least 2 Å for metals), then converged the lowest candidates, followed each saddle downhill to both its ends by relaxations in short steps, and gave the vibrations, by differences of its forces. Its basis is def2-SVP on H to F, and def2-TZVP on heavier atoms without the main groups' f functions, with diffuse functions on N, chalcogens and halogens. Every structure, vibration and energy here is from DFT or beyond. ", "energies": "Final energies are single points by PySCF, in the def2-TZVPD basis with density fitting, in SMD's continuum of water at 25 °C, with SMD18's radii for Br and I and at least 2 Å for each metal. Elements past Kr have def2's scalar-relativistic core potentials, and there is no other relativity, no spin–orbit coupling and no counterpoise correction. The second continuum is C-PCM, with 1.2 times the van der Waals radii (1.32 Å for H, and at least 2.4 Å for metals) and no surface tensions. The values in a vacuum are on the same structures. There most ions with two or more negative charges don't bind their last electrons, which only the basis holds in. CCSD(T) is a composite estimate of its basis limit in a vacuum, with ωB97M-V's solvation energy added: Hartree–Fock in quadruple zeta, MP2's correlation extrapolated from triple and quadruple zeta (both by PySCF), and Psi4's DLPNO-CCSD(T) less its local MP2 in triple zeta, with its normal cut-offs, but for a tight one on pairs and looser ones on triples. The bases are jun-cc-pV(n+d)Z for H, B to F and Al to Cl, cc-pwCVnZ for the d block, and aug-cc-pwCVnZ less its highest diffuse shell for the heavier p block, with core potentials from Cu on. The d block's outer cores and the heavier p block's d shells are correlated, and other cores are frozen. On 14 small reactions of ours, the local approximation was 0.014 eV (0.6% of their mean size) from canonical CCSD(T) on average, and at most 0.04 eV (3%), and bound every complex a little too weakly.", "charges_and_bond_orders": "Charges, Wiberg's bond orders (both in intrinsic atomic orbitals) and frontier levels are ωB97M-V's in SMD. Atoms are numbered by their lines in that point's own structure, and angles are in degrees.", "free_energies": "A free energy adds to each method's energy the zero-point and thermal terms of a rigid rotor and harmonic oscillator, with Grimme's free-rotor entropy for soft modes, at 1 mol/L. Each state is the lowest arrangement that was found for it, with no symmetry number or entropy of conformers, so values are for one bond. Changes of conformer and of hydrogen bonds, the moves of protons away from an intermediate's centre or within the reactants' and products' complexes, and a metal's uptake of water are all taken to be fast.", "barriers_and_rates": "The barrier is the largest rise in free energy along the path, from the separate reactants, their complex, or any intermediate that is reached before that rise's top. B3LYP-D4, with estimated thermal terms, judges which minima off the path are so reached. But where such a minimum seemed deep enough to raise the barrier, and its way in lay within about 30 kJ/mol of that top, ωB97M-V at 25 °C settles it for all methods. Every method's barrier is along the path that is lowest by ωB97M-V, which needn't be its own lowest. Rates are Eyring's, with no tunnelling or recrossing. The continuum is that of pure water at 25 °C at every temperature, which is a rough stand-in for a hot or concentrated bath, and its own entropy is counted in the energy. Bringing molecules together costs a gas's entropy here, so a barrier from the separate reactants probably grows too fast with temperature, by roughly 15 kJ/mol in 100 K, and these rates give no reliable activation energy."}, "known_errors": "These calculations missed their check against measurements, in every method. On 31 measured rates of molecules in water, ωB97M-V's barriers are 13 kJ/mol (17%) off on average, which is over a hundredfold in rate. It orders 49 of 53 clearly different pairs of molecules' rates rightly, but its differences are about as far off as the measured ones are large. Against 19 etch rates of Si, Ge and their compounds, each taken as one site's barrier, it's 27 kJ/mol (30%) off, and orders only 16 of 21 clear pairs rightly, so it doesn't predict selectivities. Its 22 activation energies are 30 kJ/mol (51%) too low on average. No molecule tested an oxidation, fluoride's attack on Si, or any bond of Si or Ge but Si–O, and nothing tested HfO₂, ZrO₂, a low-k film or any III–V compound but AlN. In our own tests, three new searches in place of the one, with an earlier and less thorough way of following them up, moved 102 barriers by 4 kJ/mol (6%) on average, 13 of them by over 10, and by at most 26. Converging and vibrating the structures again in a triple-zeta basis on every atom moved 21 smaller cases' barriers by 1.2 kJ/mol (1.4%) on average, and by at most 4. The forces leave out the grid's response. Adding it, on a finer grid, moved 34 structures' free energies by 0.3 kJ/mol on average (0.4% of a typical barrier), and by at most 3.", "separate_reactants": {"about": "The zero of every level is the cluster alone at 1 mol/L, and the etchant together with its waters at 1 mol/L, each in the continuum. That leaves out the coming together of Cl⁻ and H₃O⁺ from a dilute bath, whose free energy is +22 kJ/mol by ωB97M-V at 1 mol/L, from three waters round each.", "cluster": {"centre": "Ge6", "centre's_charge": 1.81, "centre's_neighbours": [{"atoms": "Ge6–O5", "group": "O(Si), which leaves", "length_ang": 1.778, "bond_order": 0.7, "charge": -0.99, "hydrogen_bonds_accepted": 0}, {"atoms": "Ge6–O7", "group": "OH", "length_ang": 1.766, "bond_order": 0.79, "charge": -0.86, "hydrogen_bonds_accepted": 0, "angle_from_the_leaving_atom": 111}, {"atoms": "Ge6–O8", "group": "OH", "length_ang": 1.774, "bond_order": 0.78, "charge": -0.88, "hydrogen_bonds_accepted": 0, "angle_from_the_leaving_atom": 108}, {"atoms": "Ge6–O9", "group": "OH", "length_ang": 1.766, "bond_order": 0.79, "charge": -0.86, "hydrogen_bonds_accepted": 0, "angle_from_the_leaving_atom": 111}], "highest_filled_eV": -11.468, "lowest_empty_eV": 0.37}, "etchant_with_its_waters": {"molecules": "Cl⁻ + H₃O⁺ + 2 H₂O", "highest_filled_eV": -9.665}}, "mechanism": "associative: the centre takes a new group, and the bond breaks afterwards", "lowest_path_found": [{"point": "the reactants' complex", "molecules": "GeSiH₆O₇ + Cl⁻ + H₃O⁺ + 2 H₂O", "free_energy_at_25_C_kJ_per_mol": {"ωB97M-V": 3.5, "PBE0-D3(BJ)": -2.3, "r²SCAN-D4": -2.1, "LC-ωPBE-D3(BJ)": 5.9, "ωB97M-V in C-PCM": 12.8}, "energy_without_thermal_terms_by_ωB97M-V_kJ_per_mol": -68.6, "centre": "Ge6", "centre's_charge": 1.82, "centre's_neighbours": [{"atoms": "Ge6–O5", "group": "O(Si), which leaves", "length_ang": 1.756, "bond_order": 0.74, "charge": -0.98, "hydrogen_bonds_accepted": 0}, {"atoms": "Ge6–O7", "group": "OH", "length_ang": 1.776, "bond_order": 0.76, "charge": -0.83, "hydrogen_bonds_accepted": 1, "angle_from_the_leaving_atom": 112}, {"atoms": "Ge6–O8", "group": "OH", "length_ang": 1.765, "bond_order": 0.81, "charge": -0.85, "hydrogen_bonds_accepted": 0, "angle_from_the_leaving_atom": 111}, {"atoms": "Ge6–O9", "group": "OH", "length_ang": 1.778, "bond_order": 0.76, "charge": -0.83, "hydrogen_bonds_accepted": 1, "angle_from_the_leaving_atom": 104}]}, {"point": "saddle 1", "what": "Between the two ends of its descents, Ge6–Cl10 forms.", "unstable_mode_per_cm": "62i", "that_mode_mostly_changes": ["Ge6–Cl10"], "free_energy_at_25_C_kJ_per_mol": {"ωB97M-V": 12.4, "PBE0-D3(BJ)": 13.3, "r²SCAN-D4": 10.1, "LC-ωPBE-D3(BJ)": 18.7, "ωB97M-V in C-PCM": 12.3}, "energy_without_thermal_terms_by_ωB97M-V_kJ_per_mol": -63.6, "centre": "Ge6", "centre's_charge": 1.7, "centre's_neighbours": [{"atoms": "Ge6–O5", "group": "O(Si), which leaves", "length_ang": 1.772, "bond_order": 0.7, "charge": -0.98, "hydrogen_bonds_accepted": 0}, {"atoms": "Ge6–O7", "group": "OH", "length_ang": 1.796, "bond_order": 0.73, "charge": -0.83, "hydrogen_bonds_accepted": 1, "angle_from_the_leaving_atom": 116}, {"atoms": "Ge6–O8", "group": "OH", "length_ang": 1.827, "bond_order": 0.64, "charge": -0.83, "hydrogen_bonds_accepted": 1, "angle_from_the_leaving_atom": 94}, {"atoms": "Ge6–O9", "group": "OH", "length_ang": 1.777, "bond_order": 0.79, "charge": -0.85, "hydrogen_bonds_accepted": 0, "angle_from_the_leaving_atom": 118}, {"atoms": "Ge6–Cl10", "group": "Cl", "length_ang": 2.722, "bond_order": 0.3, "charge": -0.67, "hydrogen_bonds_accepted": 1, "angle_from_the_leaving_atom": 87}]}, {"point": "intermediate 1", "what": "an adduct", "molecules": "GeSiH₆O₇Cl⁻ + H₃O⁺ + 2 H₂O", "free_energy_at_25_C_kJ_per_mol": {"ωB97M-V": 10.0, "PBE0-D3(BJ)": 10.2, "r²SCAN-D4": 5.8, "LC-ωPBE-D3(BJ)": 15.6, "ωB97M-V in C-PCM": 9.4}, "energy_without_thermal_terms_by_ωB97M-V_kJ_per_mol": -63.4, "centre": "Ge6", "centre's_charge": 1.66, "centre's_neighbours": [{"atoms": "Ge6–O5", "group": "O(Si), which leaves", "length_ang": 1.784, "bond_order": 0.69, "charge": -0.98, "hydrogen_bonds_accepted": 0}, {"atoms": "Ge6–O7", "group": "OH", "length_ang": 1.807, "bond_order": 0.71, "charge": -0.84, "hydrogen_bonds_accepted": 1, "angle_from_the_leaving_atom": 117}, {"atoms": "Ge6–O8", "group": "OH", "length_ang": 1.854, "bond_order": 0.6, "charge": -0.83, "hydrogen_bonds_accepted": 1, "angle_from_the_leaving_atom": 91}, {"atoms": "Ge6–O9", "group": "OH", "length_ang": 1.787, "bond_order": 0.77, "charge": -0.86, "hydrogen_bonds_accepted": 0, "angle_from_the_leaving_atom": 119}, {"atoms": "Ge6–Cl10", "group": "Cl", "length_ang": 2.532, "bond_order": 0.43, "charge": -0.6, "hydrogen_bonds_accepted": 1, "angle_from_the_leaving_atom": 89}]}, {"point": "saddle 2", "what": "Between the two ends of its descents, H23 moves from O12 to O5.", "unstable_mode_per_cm": "518i", "that_mode_mostly_changes": ["O12–H23", "O5–H23"], "free_energy_at_25_C_kJ_per_mol": {"ωB97M-V": 17.9, "PBE0-D3(BJ)": 18.0, "r²SCAN-D4": 11.9, "LC-ωPBE-D3(BJ)": 21.4, "ωB97M-V in C-PCM": 14.2}, "energy_without_thermal_terms_by_ωB97M-V_kJ_per_mol": -42.1, "centre": "Ge6", "centre's_charge": 1.61, "centre's_neighbours": [{"atoms": "Ge6–O5", "group": "OH(Si), which leaves", "length_ang": 1.981, "bond_order": 0.42, "charge": -0.9, "hydrogen_bonds_accepted": 0}, {"atoms": "Ge6–O7", "group": "OH", "length_ang": 1.791, "bond_order": 0.75, "charge": -0.87, "hydrogen_bonds_accepted": 0, "angle_from_the_leaving_atom": 90}, {"atoms": "Ge6–O8", "group": "OH", "length_ang": 1.806, "bond_order": 0.71, "charge": -0.83, "hydrogen_bonds_accepted": 1, "angle_from_the_leaving_atom": 87}, {"atoms": "Ge6–O9", "group": "OH", "length_ang": 1.799, "bond_order": 0.72, "charge": -0.85, "hydrogen_bonds_accepted": 1, "angle_from_the_leaving_atom": 87}, {"atoms": "Ge6–Cl10", "group": "Cl", "length_ang": 2.323, "bond_order": 0.64, "charge": -0.49, "hydrogen_bonds_accepted": 0, "angle_from_the_leaving_atom": 179}], "other_changing_bonds": [{"atoms": "O5–H23", "length_ang": 1.181, "bond_order": 0.44}, {"atoms": "O12–H23", "length_ang": 1.236, "bond_order": 0.39}]}, {"point": "intermediate 2", "what": "an adduct", "molecules": "GeSiH₇O₇Cl + 3 H₂O", "free_energy_at_25_C_kJ_per_mol": {"ωB97M-V": 16.7, "PBE0-D3(BJ)": 19.3, "r²SCAN-D4": 14.5, "LC-ωPBE-D3(BJ)": 22.4, "ωB97M-V in C-PCM": 7.7}, "energy_without_thermal_terms_by_ωB97M-V_kJ_per_mol": -46.2, "centre": "Ge6", "centre's_charge": 1.61, "centre's_neighbours": [{"atoms": "Ge6–O5", "group": "OH(Si), which leaves", "length_ang": 2.002, "bond_order": 0.39, "charge": -0.85, "hydrogen_bonds_accepted": 0}, {"atoms": "Ge6–O7", "group": "OH", "length_ang": 1.788, "bond_order": 0.76, "charge": -0.86, "hydrogen_bonds_accepted": 0, "angle_from_the_leaving_atom": 86}, {"atoms": "Ge6–O8", "group": "OH", "length_ang": 1.8, "bond_order": 0.71, "charge": -0.83, "hydrogen_bonds_accepted": 1, "angle_from_the_leaving_atom": 86}, {"atoms": "Ge6–O9", "group": "OH", "length_ang": 1.794, "bond_order": 0.73, "charge": -0.84, "hydrogen_bonds_accepted": 1, "angle_from_the_leaving_atom": 85}, {"atoms": "Ge6–Cl10", "group": "Cl", "length_ang": 2.324, "bond_order": 0.64, "charge": -0.49, "hydrogen_bonds_accepted": 0, "angle_from_the_leaving_atom": 180}]}, {"point": "saddle 3", "what": "Between the two ends of its descents, Ge6–O5 breaks.", "unstable_mode_per_cm": "70i", "that_mode_mostly_changes": ["O5–Ge6"], "free_energy_at_25_C_kJ_per_mol": {"ωB97M-V": 23.4, "PBE0-D3(BJ)": 27.7, "r²SCAN-D4": 26.9, "LC-ωPBE-D3(BJ)": 30.4, "ωB97M-V in C-PCM": 16.8}, "energy_without_thermal_terms_by_ωB97M-V_kJ_per_mol": -38.2, "centre": "Ge6", "centre's_charge": 1.61, "centre's_neighbours": [{"atoms": "Ge6–O5", "group": "OH(Si), which leaves", "length_ang": 2.486, "bond_order": 0.15, "charge": -0.89, "hydrogen_bonds_accepted": 0}, {"atoms": "Ge6–O7", "group": "OH", "length_ang": 1.784, "bond_order": 0.74, "charge": -0.83, "hydrogen_bonds_accepted": 1, "angle_from_the_leaving_atom": 80}, {"atoms": "Ge6–O8", "group": "OH", "length_ang": 1.771, "bond_order": 0.8, "charge": -0.85, "hydrogen_bonds_accepted": 0, "angle_from_the_leaving_atom": 77}, {"atoms": "Ge6–O9", "group": "OH", "length_ang": 1.785, "bond_order": 0.74, "charge": -0.82, "hydrogen_bonds_accepted": 1, "angle_from_the_leaving_atom": 78}, {"atoms": "Ge6–Cl10", "group": "Cl", "length_ang": 2.202, "bond_order": 0.81, "charge": -0.38, "hydrogen_bonds_accepted": 0, "angle_from_the_leaving_atom": 176}]}, {"point": "the products' complex", "molecules": "SiH₄O₄ + GeH₃O₃Cl + 3 H₂O", "free_energy_at_25_C_kJ_per_mol": {"ωB97M-V": 11.8, "PBE0-D3(BJ)": 8.1, "r²SCAN-D4": 11.0, "LC-ωPBE-D3(BJ)": 15.2, "ωB97M-V in C-PCM": 10.7}, "energy_without_thermal_terms_by_ωB97M-V_kJ_per_mol": -56.6, "centre": "Ge6", "centre's_charge": 1.61, "centre's_neighbours": [{"atoms": "Ge6–O5", "group": "OH(Si), which leaves", "length_ang": 3.661, "bond_order": 0, "charge": -0.91, "hydrogen_bonds_accepted": 1}, {"atoms": "Ge6–O7", "group": "OH", "length_ang": 1.765, "bond_order": 0.81, "charge": -0.88, "hydrogen_bonds_accepted": 0}, {"atoms": "Ge6–O8", "group": "OH", "length_ang": 1.769, "bond_order": 0.79, "charge": -0.88, "hydrogen_bonds_accepted": 0}, {"atoms": "Ge6–O9", "group": "OH", "length_ang": 1.779, "bond_order": 0.76, "charge": -0.85, "hydrogen_bonds_accepted": 1}, {"atoms": "Ge6–Cl10", "group": "Cl", "length_ang": 2.158, "bond_order": 0.88, "charge": -0.34, "hydrogen_bonds_accepted": 0}]}], "barrier": {"at_25_C_kJ_per_mol": {"ωB97M-V": 23.4, "PBE0-D3(BJ)": 30.0, "r²SCAN-D4": 29.0, "LC-ωPBE-D3(BJ)": 30.4, "ωB97M-V in C-PCM": 16.8}, "range_over_the_methods_kJ_per_mol": 13.6, "that_range_as_percent_of_ωB97M-V's_barrier": 58, "by_ωB97M-V_it_runs": "from the separate reactants to saddle 3", "its_parts_by_ωB97M-V_kJ_per_mol": {"energy_in_a_vacuum": -129.8, "the_continuum": 91.6, "zero_point_energy": 8.9, "thermal_enthalpy": 1.7, "minus_T_times_entropy": 51.0}, "the_same_rise_by_the_structures'_B3LYP-D4_kJ_per_mol": 17.3}, "rates": [{"celsius": 25, "barrier_by_ωB97M-V_kJ_per_mol": 23.4, "log10_of_the_rate_per_second_with_1_mol_per_L_of_etchant_with_its_parts_together": {"ωB97M-V": 8.7, "PBE0-D3(BJ)": 7.5, "r²SCAN-D4": 7.7, "LC-ωPBE-D3(BJ)": 7.5, "ωB97M-V in C-PCM": 9.9}}, {"celsius": 80, "barrier_by_ωB97M-V_kJ_per_mol": 33.4, "log10_of_the_rate_per_second_with_1_mol_per_L_of_etchant_with_its_parts_together": {"ωB97M-V": 7.9, "PBE0-D3(BJ)": 7.3, "r²SCAN-D4": 7.4, "LC-ωPBE-D3(BJ)": 6.9, "ωB97M-V in C-PCM": 8.9}}], "another_path": {"mechanism": "associative: the centre takes a new group, and the bond breaks afterwards", "points": ["the reactants' complex", "saddle 1", "intermediate 1", {"point": "saddle 4", "what": "Between the two ends of its descents, Ge6–O5 breaks and H25 moves from O13 to O5.", "unstable_mode_per_cm": "570i", "that_mode_mostly_changes": ["O5–H25", "O13–H25"], "free_energy_at_25_C_kJ_per_mol": {"ωB97M-V": 27.9, "PBE0-D3(BJ)": 29.0, "r²SCAN-D4": 23.1, "LC-ωPBE-D3(BJ)": 32.0, "ωB97M-V in C-PCM": 25.9}, "energy_without_thermal_terms_by_ωB97M-V_kJ_per_mol": -31.1, "centre": "Ge6", "centre's_charge": 1.6, "centre's_neighbours": [{"atoms": "Ge6–O5", "group": "OH(Si), which leaves", "length_ang": 2.039, "bond_order": 0.38, "charge": -0.92, "hydrogen_bonds_accepted": 0}, {"atoms": "Ge6–O7", "group": "OH", "length_ang": 1.796, "bond_order": 0.74, "charge": -0.87, "hydrogen_bonds_accepted": 0, "angle_from_the_leaving_atom": 88}, {"atoms": "Ge6–O8", "group": "OH", "length_ang": 1.806, "bond_order": 0.7, "charge": -0.85, "hydrogen_bonds_accepted": 1, "angle_from_the_leaving_atom": 85}, {"atoms": "Ge6–O9", "group": "OH", "length_ang": 1.782, "bond_order": 0.77, "charge": -0.89, "hydrogen_bonds_accepted": 0, "angle_from_the_leaving_atom": 90}, {"atoms": "Ge6–Cl10", "group": "Cl", "length_ang": 2.308, "bond_order": 0.65, "charge": -0.49, "hydrogen_bonds_accepted": 0, "angle_from_the_leaving_atom": 177}], "other_changing_bonds": [{"atoms": "O5–H25", "length_ang": 1.203, "bond_order": 0.41}, {"atoms": "O13–H25", "length_ang": 1.211, "bond_order": 0.41}]}, "the products' complex"], "barrier_at_25_C_kJ_per_mol": {"ωB97M-V": 27.9, "PBE0-D3(BJ)": 31.2, "r²SCAN-D4": 25.3, "LC-ωPBE-D3(BJ)": 32.0, "ωB97M-V in C-PCM": 25.9}}, "net_reaction": {"about": "That bond's reaction with the neutral reagent, between separate molecules in the continuum with no explicit water, each at 1 mol/L but for water, which is pure. Against eight measured equilibria, ωB97M-V's net reactions are 28 kJ/mol (109%) too favourable for the four in which HF replaces a borate's OH, and 6 (47%) off on average for the rest.", "smiles": "Cl + O[Si](O)(O)[O][Ge]([OH])([OH])[OH] >> O[Si](O)(O)O + [OH][Ge]([OH])([OH])[Cl]", "free_energy_at_25_C_kJ_per_mol": {"ωB97M-V": -30.9, "PBE0-D3(BJ)": -35.6, "r²SCAN-D4": -32.8, "LC-ωPBE-D3(BJ)": -28.2, "CCSD(T)": -29.3, "ωB97M-V in C-PCM": -22.0}, "energy_without_thermal_terms_by_ωB97M-V_kJ_per_mol": -24.4}, "starts_in_the_search": 10162, "series": ["Ge(OH)₃ bound to a bridge or a halogen, in which what changes is the group that leaves", "M(OH)₃–OSi(OH)₃, in which what changes is the element M", "Ge(OH)₃–OSi(OH)₃ with each etchant"], "structures_ang": {"the separate cluster": ["O -1.145 -2.128 1.413", "Si -1.057 -1.070 0.176", "O -1.790 -1.889 -1.027", "O -1.764 0.378 0.505", "O 0.479 -0.674 -0.190", "Ge 1.446 0.813 -0.302", "O 2.186 0.956 -1.899", "O 0.400 2.188 0.100", "O 2.875 0.705 0.730", "H -0.761 -1.883 2.269", "H -1.854 -1.479 -1.903", "H -2.700 0.430 0.749", "H 1.532 1.091 -2.604", "H -0.502 1.864 0.307", "H 2.654 0.698 1.676"], "the reactants' complex": ["O 2.896 0.703 -0.065", "Si 1.545 1.267 0.648", "O 1.954 2.533 1.594", "O 0.515 1.816 -0.497", "O 0.838 0.110 1.561", "Ge -0.289 -1.237 1.527", "O -0.349 -2.020 -0.065", "O 0.172 -2.477 2.695", "O -1.869 -0.495 1.862", "Cl 2.312 -1.930 -1.596", "O -2.161 1.322 -0.183", "O -1.651 -0.599 -1.863", "O 0.472 0.311 -2.873", "H 2.813 -0.147 -0.566", "H 2.585 2.394 2.316", "H -0.460 1.768 -0.341", "H 0.542 -2.077 -0.513", "H 0.186 -2.149 3.611", "H -2.582 -1.143 1.991", "H -1.977 0.177 -1.295", "H -2.902 1.946 -0.216", "H -2.254 0.798 0.647", "H -0.809 -0.228 -2.371", "H -1.252 -1.241 -1.193", "H 0.613 0.999 -2.183", "H 1.112 -0.399 -2.631"], "saddle 1": ["O -1.914 -0.835 1.893", "Si -0.338 -1.139 1.522", "O 0.667 -0.031 2.169", "O 0.031 -2.605 2.146", "O -0.330 -1.103 -0.102", "Ge 0.836 -0.994 -1.433", "O 2.213 0.134 -1.193", "O -0.217 0.129 -2.420", "O 0.908 -2.334 -2.598", "Cl 2.433 -2.646 0.025", "O -3.000 1.210 0.378", "O 1.147 2.065 0.463", "O -1.022 2.081 -0.979", "H -2.182 -0.812 2.825", "H 0.830 0.804 1.670", "H 0.868 -2.965 1.792", "H 2.925 -0.330 -0.718", "H 0.178 0.386 -3.268", "H 1.471 -3.041 -2.236", "H -0.749 1.321 -1.618", "H -2.687 0.487 0.972", "H -3.378 1.884 0.965", "H 1.645 2.871 0.671", "H 1.707 1.527 -0.148", "H -0.223 2.191 -0.365", "H -1.818 1.746 -0.413"], "intermediate 1": ["O -1.923 -0.810 1.892", "Si -0.346 -1.139 1.538", "O 0.672 -0.043 2.188", "O -0.022 -2.599 2.202", "O -0.314 -1.120 -0.083", "Ge 0.891 -1.036 -1.395", "O 2.211 0.187 -1.235", "O -0.208 0.096 -2.367", "O 0.897 -2.306 -2.652", "Cl 2.395 -2.567 -0.052", "O -3.019 1.215 0.364", "O 1.156 2.048 0.482", "O -1.005 2.046 -0.986", "H -2.199 -0.793 2.821", "H 0.846 0.787 1.683", "H 0.829 -2.986 1.935", "H 2.985 -0.217 -0.807", "H 0.176 0.365 -3.216", "H 1.458 -3.048 -2.372", "H -0.714 1.253 -1.604", "H -2.702 0.498 0.964", "H -3.391 1.896 0.946", "H 1.658 2.851 0.690", "H 1.704 1.518 -0.148", "H -0.222 2.171 -0.359", "H -1.811 1.732 -0.429"], "saddle 2": ["O -0.578 2.196 -1.921", "Si -1.247 1.285 -0.740", "O -1.059 2.081 0.663", "O -2.824 1.055 -1.093", "O -0.457 -0.172 -0.675", "Ge -0.922 -1.838 0.290", "O -0.701 -2.770 -1.223", "O 0.513 -1.504 1.334", "O -2.492 -1.048 0.677", "Cl -1.461 -3.774 1.454", "O 1.067 1.073 1.972", "O 1.781 -0.209 -1.586", "O 2.988 1.415 0.055", "H -0.680 1.919 -2.844", "H -0.292 1.804 1.230", "H -3.206 0.325 -0.566", "H -0.517 -2.165 -1.961", "H 0.618 -2.189 2.014", "H -3.064 -1.630 1.203", "H 0.884 0.106 1.854", "H 1.214 1.212 2.919", "H 2.350 1.393 0.810", "H 0.634 -0.208 -1.126", "H 2.160 -1.097 -1.478", "H 2.970 2.327 -0.274", "H 2.318 0.412 -0.988"], "intermediate 2": ["O -2.905 1.138 -1.014", "Si -1.316 1.373 -0.747", "O -0.683 2.227 -1.982", "O -1.047 2.180 0.630", "O -0.545 -0.111 -0.684", "Ge -0.946 -1.748 0.395", "O -0.737 -2.643 -1.138", "O 0.517 -1.330 1.357", "O -2.499 -0.937 0.780", "Cl -1.423 -3.642 1.656", "O 1.184 1.262 1.790", "O 1.669 -0.232 -1.814", "O 2.955 1.549 -0.294", "H -3.271 0.424 -0.456", "H -0.837 1.935 -2.893", "H -0.226 1.941 1.141", "H -0.830 -3.598 -0.994", "H 0.662 -1.969 2.074", "H -3.049 -1.470 1.376", "H 0.977 0.294 1.748", "H 1.397 1.458 2.715", "H 3.854 1.314 -0.017", "H 0.395 -0.187 -1.179", "H 2.054 -1.115 -1.697", "H 2.407 1.496 0.526", "H 2.243 0.390 -1.280"], "saddle 3": ["O -0.735 1.936 -2.675", "Si -1.081 1.292 -1.210", "O -0.502 2.383 -0.150", "O -2.693 1.044 -1.116", "O -0.381 -0.177 -0.952", "Ge -1.105 -2.071 0.487", "O -2.492 -0.970 0.698", "O -0.895 -2.840 -1.095", "O 0.347 -1.481 1.340", "Cl -1.686 -3.847 1.652", "O 0.663 1.175 1.960", "O 2.212 -0.313 -1.230", "O 3.075 1.437 0.663", "H -1.121 1.520 -3.460", "H -0.115 2.019 0.687", "H -2.917 0.332 -0.476", "H -3.244 -1.403 1.135", "H -0.690 -2.150 -1.752", "H 0.618 -2.079 2.058", "H 0.495 0.211 1.834", "H 0.439 1.375 2.882", "H 2.285 1.397 1.251", "H 0.622 -0.237 -1.059", "H 2.486 0.014 -2.100", "H 3.812 1.111 1.203", "H 2.603 0.322 -0.574"], "the products' complex": ["O 1.370 -1.994 3.117", "Si 0.863 -0.978 1.944", "O -0.612 -0.323 2.307", "O 2.050 0.134 1.872", "O 0.673 -1.676 0.484", "Ge 1.582 0.992 -1.852", "O 0.217 1.256 -2.939", "O 2.040 -0.706 -1.667", "O 1.371 1.756 -0.259", "Cl 3.265 1.941 -2.814", "O -1.207 1.783 0.578", "O -2.025 0.468 -1.639", "O -1.677 -2.043 -0.602", "H 0.820 -2.756 3.352", "H -0.786 -0.063 3.225", "H 1.952 0.792 1.143", "H -0.641 0.955 -2.532", "H 1.580 -1.114 -0.888", "H 0.415 1.891 -0.017", "H -1.614 2.559 0.991", "H -1.124 1.102 1.285", "H -1.887 1.016 -0.826", "H -2.888 0.724 -1.998", "H -1.625 -2.692 -1.320", "H -0.243 -1.847 0.099", "H -1.868 -1.178 -1.044"], "saddle 4": ["O 0.811 -2.004 2.065", "Si 0.919 -0.438 1.623", "O -0.371 0.328 2.295", "O 2.356 0.159 2.114", "O 0.730 -0.250 0.007", "Ge 1.191 1.308 -1.224", "O 2.174 0.158 -2.191", "O 1.885 2.082 0.253", "O -0.536 1.530 -1.598", "Cl 1.827 3.047 -2.602", "O -2.315 0.785 0.408", "O -2.854 -1.691 -0.570", "O -0.368 -2.010 -1.229", "H 1.550 -2.603 1.880", "H -0.491 0.331 3.256", "H 2.567 0.989 1.635", "H 2.181 -0.715 -1.766", "H 2.277 2.945 0.044", "H -1.129 1.199 -0.881", "H -1.739 0.694 1.201", "H -2.979 1.455 0.630", "H -2.792 -0.772 -0.204", "H -3.472 -1.633 -1.315", "H -0.241 -1.841 -2.177", "H 0.181 -1.126 -0.608", "H -1.366 -1.929 -1.045"]}, "run_times": ["search by a learned potential (OrbMol-v2) plus a model of solvation (26 atoms): 501 s on 32 vCPUs (AMD EPYC).", "convergence of saddles, with the descents to their ends, by B3LYP-D4 in C-PCM water, in PySCF, 4 runs (26 atoms): 657 to 882 s each on 16 vCPUs (AMD EPYC).", "relaxation of the lowest candidates by B3LYP-D4 in C-PCM water, in PySCF, 5 runs (26 atoms): 40 to 587 s each on 16 vCPUs (AMD EPYC).", "vibrations by B3LYP-D4 in C-PCM water, in PySCF, 8 runs (26 atoms): 479 to 720 s each on 32 vCPUs (AMD EPYC, Intel Xeon).", "search by a learned potential (OrbMol-v2) plus a model of solvation, 2 runs (11 to 15 atoms): 124 s each on 16 vCPUs (AMD EPYC).", "relaxation of the lowest candidates by B3LYP-D4 in C-PCM water, in PySCF (15 atoms): 271 s on 8 vCPUs (AMD EPYC).", "vibrations by B3LYP-D4 in C-PCM water, in PySCF (15 atoms): 193 s on 16 vCPUs (AMD EPYC).", "relaxation of the lowest candidates by B3LYP-D4 in C-PCM water, in PySCF, 4 runs (2 to 11 atoms): 16 to 324 s each on 4 vCPUs (AMD EPYC).", "vibrations by B3LYP-D4 in C-PCM water, in PySCF, 4 runs (2 to 11 atoms): 7 to 170 s each on 4 vCPUs (AMD EPYC).", "search by a learned potential (OrbMol-v2) plus a model of solvation, 3 runs (2 to 9 atoms): 9 to 208 s each on 4 vCPUs (AMD EPYC).", "def2-TZVPD single points in PySCF, in four functionals in SMD water, and in ωB97M-V also in C-PCM and a vacuum, 8 runs (26 atoms): 652 to 857 s each on 8 vCPUs (AMD EPYC, Intel Xeon).", "def2-TZVPD single points in PySCF, in four functionals in SMD water, and in ωB97M-V also in C-PCM and a vacuum, 5 runs (2 to 15 atoms): 9 to 352 s each on 4 vCPUs (AMD EPYC, Intel Xeon)."]}